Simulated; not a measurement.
{"material": "amorphous Mg₀.₆Be₀.₄O₁ on GaN", "family": "amorphous insulators on GaN and silicon carbide", "design": {"channel": "GaN", "host": "Mg", "guest": "Be", "share": 0.4, "nitrogen": 0}, "what": "one periodic stack of amorphous Mg₀.₆Be₀.₄O₁ and GaN(0001), with two interfaces", "formula": "Be29Ga120Mg44H18N120O82", "method": "Quenched from the melt with the learned potential PET-MAD, and partly relaxed in r²SCAN with the channel's inner planes held. The barriers use this stack's line-up, HSE06 edges for the channel, and dielectric-dependent PBE0 edges for the vibrating glass. The channel is two mirrored halves, whose backs are capped with hydrogen and face each other across a gap.", "check_against_measurements": {"summary": "Barriers for holes were compared with 18 photoemission values from three groups, mostly of simple oxides on GaN. A change of insulator within one group's values was 0.63 eV off, against 1.03 eV for predicting no change, but among the metal oxides alone it was hardly better than predicting no change. Barriers for electrons failed the same check (1.6 eV off, no better than no change), and oxynitrides, the interface's own dipole and the other properties are unchecked.", "properties": {"barrier for holes": {"bar": "missed, with an error in a change of 0.63 eV, where 0.5 was allowed and predicting no change gives 1.03", "least_change_taken_as_resolved": "0.65 eV"}}, "failed": {"barrier for electrons": "an error in a change of 1.63 eV, against a bar of 0.50 and 1.60 for predicting no change"}}, "known_limit": "Against 12 measured cases on GaN and SiC, ten of this method's conduction edges were within about 0.8 eV, as often high as low. MgO's was about 3 eV too low, and that of an oxide of Al and Ti 1.5 eV too high. So a change in the barrier for electrons between insulators was no better than predicting none.", "caveats": ["By our own rule, a cell is partly crystallised if its cations' strongest Bragg peak is over half a perfect crystal's. Glassy ones have 0.15 to 0.4 of it, and some lie between.", "The hybrid's gaps of these glasses can miss those of real films by about 2 eV either way. Silica's is 9.9 eV against a measured 8.9 (Afanas'ev and Stesmans, 2000), and MgO's barriers on GaN are 2.3 eV for holes and 0.1 for electrons, against a measured 1.2 and 2.8 (Supardan and colleagues, 2019)."], "why_null": "On GaN, this method put the conduction edge about 3 eV too low for MgO, and 1.5 eV too high for an oxide of Al and Ti, so it gives no barrier for electrons for insulators like those.", "against_photoemission": "This very pair wasn't compared. In the check's MgO on GaN, the insulator's conduction edge over the channel's valence edge is 2.91 eV below one group's measured value, and the barrier for holes is 1.12 eV above one group's measured value. This design may miss by another amount.", "quench_ps": 13.8, "partly_crystallised": false, "strongest_bragg_peak_of_the_cations": 0.189, "barriers_ev": {"electrons": null, "holes": 2.432}, "r2scan_gap_at_one_k_point_ev": 2.022, "largest_force_left_ev_angstrom": 0.21, "structure_from_learned_potential": {"lattice_angstrom": [[9.567, 5.524, 0.0], [-9.567, 5.524, 0.0], [0.0, 0.0, 46.362]], "sites_fractional": [["Ga", 0.9994, 0.4991, 0.604], ["Ga", 0.1711, 0.8379, 0.602], ["Ga", 0.0096, 0.0075, 0.6075], ["Ga", 0.1697, 0.3355, 0.6058], ["Ga", 0.3382, 0.6658, 0.6036], ["Ga", 0.3442, 0.1758, 0.6051], ["Ga", 0.503, 0.5038, 0.6031], ["Ga", 0.6664, 0.8286, 0.6054], ["Ga", 0.5082, 0.0055, 0.6058], ["Ga", 0.6721, 0.3363, 0.6064], ["Ga", 0.8361, 0.6711, 0.6052], ["Ga", 0.8376, 0.1695, 0.6052], ["N", 0.169, 0.6661, 0.5912], ["N", 0.3422, 0.0076, 0.5913], ["N", 0.1742, 0.1712, 0.5919], ["N", 0.3334, 0.4987, 0.5901], ["N", 0.5036, 0.8363, 0.5913], ["N", 0.5087, 0.3386, 0.5912], ["N", 0.6697, 0.6684, 0.5903], ["N", 0.8372, 0.9998, 0.5936], ["N", 0.6714, 0.1697, 0.5909], ["N", 0.8352, 0.5033, 0.5912], ["N", 0.0035, 0.8407, 0.591], ["N", 0.0033, 0.3339, 0.5908], ["Ga", 0.1667, 0.6659, 0.5489], ["Ga", 0.3354, 0.0018, 0.5491], ["Ga", 0.1674, 0.167, 0.5496], ["Ga", 0.3327, 0.4992, 0.5486], ["Ga", 0.5008, 0.8342, 0.5492], ["Ga", 0.5016, 0.3338, 0.5491], ["Ga", 0.6674, 0.6671, 0.5488], ["Ga", 0.8342, 0.9999, 0.5501], ["Ga", 0.6672, 0.1672, 0.5493], ["Ga", 0.8329, 0.5002, 0.5493], ["Ga", 0.9997, 0.8346, 0.5492], ["Ga", 0.0005, 0.3332, 0.5491], ["N", 0.0, 0.5, 0.5354], ["N", 0.1667, 0.8333, 0.5354], ["N", 0.0, 0.0, 0.5354], ["N", 0.1667, 0.3333, 0.5354], ["N", 0.3333, 0.6667, 0.5354], ["N", 0.3333, 0.1667, 0.5354], ["N", 0.5, 0.5, 0.5354], ["N", 0.6667, 0.8333, 0.5354], ["N", 0.5, 0.0, 0.5354], ["N", 0.6667, 0.3333, 0.5354], ["N", 0.8333, 0.6667, 0.5354], ["N", 0.8333, 0.1667, 0.5354], ["Ga", 0.0, 0.5, 0.4931], ["Ga", 0.1667, 0.8333, 0.4931], ["Ga", 0.0, 0.0, 0.4931], ["Ga", 0.1667, 0.3333, 0.4931], ["Ga", 0.3333, 0.6667, 0.4931], ["Ga", 0.3333, 0.1667, 0.4931], ["Ga", 0.5, 0.5, 0.4931], ["Ga", 0.6667, 0.8333, 0.4931], ["Ga", 0.5, 0.0, 0.4931], ["Ga", 0.6667, 0.3333, 0.4931], ["Ga", 0.8333, 0.6667, 0.4931], ["Ga", 0.8333, 0.1667, 0.4931], ["N", 0.1667, 0.6667, 0.4793], ["N", 0.3333, 1.0, 0.4793], ["N", 0.1667, 0.1667, 0.4793], ["N", 0.3333, 0.5, 0.4793], ["N", 0.5, 0.8333, 0.4793], ["N", 0.5, 0.3333, 0.4793], ["N", 0.6667, 0.6667, 0.4793], ["N", 0.8333, 1.0, 0.4793], ["N", 0.6667, 0.1667, 0.4793], ["N", 0.8333, 0.5, 0.4793], ["N", 0.0, 0.8333, 0.4793], ["N", 1.0, 0.3333, 0.4793], ["Ga", 0.1667, 0.6667, 0.4371], ["Ga", 0.3333, 1.0, 0.4371], ["Ga", 0.1667, 0.1667, 0.4371], ["Ga", 0.3333, 0.5, 0.4371], ["Ga", 0.5, 0.8333, 0.4371], ["Ga", 0.5, 0.3333, 0.4371], ["Ga", 0.6667, 0.6667, 0.4371], ["Ga", 0.8333, 1.0, 0.4371], ["Ga", 0.6667, 0.1667, 0.4371], ["Ga", 0.8333, 0.5, 0.4371], ["Ga", 0.0, 0.8333, 0.4371], ["Ga", 1.0, 0.3333, 0.4371], ["N", 0.0, 0.5, 0.4233], ["N", 0.1667, 0.8333, 0.4233], ["N", 0.0, 0.0, 0.4233], ["N", 0.1667, 0.3333, 0.4233], ["N", 0.3333, 0.6667, 0.4233], ["N", 0.3333, 0.1667, 0.4233], ["N", 0.5, 0.5, 0.4233], ["N", 0.6667, 0.8333, 0.4233], ["N", 0.5, 0.0, 0.4233], ["N", 0.6667, 0.3333, 0.4233], ["N", 0.8333, 0.6667, 0.4233], ["N", 0.8333, 0.1667, 0.4233], ["Ga", 0.0, 0.5, 0.3811], ["Ga", 0.1667, 0.8333, 0.3811], ["Ga", 0.0, 0.0, 0.3811], ["Ga", 0.1667, 0.3333, 0.3811], ["Ga", 0.3333, 0.6667, 0.3811], ["Ga", 0.3333, 0.1667, 0.3811], ["Ga", 0.5, 0.5, 0.3811], ["Ga", 0.6667, 0.8333, 0.3811], ["Ga", 0.5, 0.0, 0.3811], ["Ga", 0.6667, 0.3333, 0.3811], ["Ga", 0.8333, 0.6667, 0.3811], ["Ga", 0.8333, 0.1667, 0.3811], ["N", 0.1667, 0.6667, 0.3673], ["N", 0.3333, 1.0, 0.3673], ["N", 0.1667, 0.1667, 0.3673], ["N", 0.3333, 0.5, 0.3673], ["N", 0.5, 0.8333, 0.3673], ["N", 0.5, 0.3333, 0.3673], ["N", 0.6667, 0.6667, 0.3673], ["N", 0.8333, 1.0, 0.3673], ["N", 0.6667, 0.1667, 0.3673], ["N", 0.8333, 0.5, 0.3673], ["N", 0.0, 0.8333, 0.3673], ["N", 1.0, 0.3333, 0.3673], ["H", 0.3333, 1.0, 0.3453], ["H", 0.1667, 0.1667, 0.3453], ["H", 0.3333, 0.5, 0.3453], ["H", 0.5, 0.8333, 0.3453], ["H", 0.6667, 0.6667, 0.3453], ["H", 0.6667, 0.1667, 0.3453], ["H", 0.8333, 0.5, 0.3453], ["H", 0.0, 0.8333, 0.3453], ["H", 1.0, 0.3333, 0.3453], ["Ga", 0.9997, 0.4988, 0.9997], ["Ga", 0.1677, 0.8317, 0.0012], ["Ga", 0.9998, 0.001, 0.0001], ["Ga", 0.1702, 0.3345, 0.9994], ["Ga", 0.3344, 0.665, 0.0003], ["Ga", 0.3322, 0.1581, 0.9996], ["Ga", 0.4963, 0.4956, 1.0], ["Ga", 0.6635, 0.8302, 0.0001], ["Ga", 0.4995, 0.9975, 0.0017], ["Ga", 0.6646, 0.3241, 0.9966], ["Ga", 0.8324, 0.6632, 0.9999], ["Ga", 0.8287, 0.1619, 0.0006], ["N", 0.1656, 0.6631, 0.0141], ["N", 0.3326, 0.9959, 0.0151], ["N", 0.168, 0.1665, 0.0135], ["N", 0.3331, 0.499, 0.0146], ["N", 0.4993, 0.8307, 0.0146], ["N", 0.501, 0.3292, 0.0125], ["N", 0.6655, 0.6631, 0.0133], ["N", 0.8308, 0.9968, 0.0142], ["N", 0.6658, 0.165, 0.0146], ["N", 0.8299, 0.4947, 0.0126], ["N", 0.9982, 0.8309, 0.0137], ["N", 0.9995, 0.3305, 0.0128], ["Ga", 0.1667, 0.6661, 0.056], ["Ga", 0.3334, 0.9998, 0.0565], ["Ga", 0.1672, 0.1669, 0.0556], ["Ga", 0.3334, 0.4999, 0.0562], ["Ga", 0.5, 0.833, 0.0563], ["Ga", 0.5008, 0.3326, 0.055], ["Ga", 0.6665, 0.6662, 0.0557], ["Ga", 0.833, 0.9996, 0.056], ["Ga", 0.6668, 0.1673, 0.0561], ["Ga", 0.8323, 0.4986, 0.0552], ["Ga", 0.9996, 0.833, 0.0558], ["Ga", 0.0003, 0.333, 0.0555], ["N", 0.0, 0.5, 0.0698], ["N", 0.1667, 0.8333, 0.0698], ["N", 0.0, 0.0, 0.0698], ["N", 0.1667, 0.3333, 0.0698], ["N", 0.3333, 0.6667, 0.0698], ["N", 0.3333, 0.1667, 0.0698], ["N", 0.5, 0.5, 0.0698], ["N", 0.6667, 0.8333, 0.0698], ["N", 0.5, 0.0, 0.0698], ["N", 0.6667, 0.3333, 0.0698], ["N", 0.8333, 0.6667, 0.0698], ["N", 0.8333, 0.1667, 0.0698], ["Ga", 0.0, 0.5, 0.112], ["Ga", 0.1667, 0.8333, 0.112], ["Ga", 0.0, 0.0, 0.112], ["Ga", 0.1667, 0.3333, 0.112], ["Ga", 0.3333, 0.6667, 0.112], ["Ga", 0.3333, 0.1667, 0.112], ["Ga", 0.5, 0.5, 0.112], ["Ga", 0.6667, 0.8333, 0.112], ["Ga", 0.5, 0.0, 0.112], ["Ga", 0.6667, 0.3333, 0.112], ["Ga", 0.8333, 0.6667, 0.112], ["Ga", 0.8333, 0.1667, 0.112], ["N", 0.1667, 0.6667, 0.1258], ["N", 0.3333, 1.0, 0.1258], ["N", 0.1667, 0.1667, 0.1258], ["N", 0.3333, 0.5, 0.1258], ["N", 0.5, 0.8333, 0.1258], ["N", 0.5, 0.3333, 0.1258], ["N", 0.6667, 0.6667, 0.1258], ["N", 0.8333, 1.0, 0.1258], ["N", 0.6667, 0.1667, 0.1258], ["N", 0.8333, 0.5, 0.1258], ["N", 0.0, 0.8333, 0.1258], ["N", 1.0, 0.3333, 0.1258], ["Ga", 0.1667, 0.6667, 0.1681], ["Ga", 0.3333, 1.0, 0.1681], ["Ga", 0.1667, 0.1667, 0.1681], ["Ga", 0.3333, 0.5, 0.1681], ["Ga", 0.5, 0.8333, 0.1681], ["Ga", 0.5, 0.3333, 0.1681], ["Ga", 0.6667, 0.6667, 0.1681], ["Ga", 0.8333, 1.0, 0.1681], ["Ga", 0.6667, 0.1667, 0.1681], ["Ga", 0.8333, 0.5, 0.1681], ["Ga", 0.0, 0.8333, 0.1681], ["Ga", 1.0, 0.3333, 0.1681], ["N", 0.0, 0.5, 0.1819], ["N", 0.1667, 0.8333, 0.1819], ["N", 0.0, 0.0, 0.1819], ["N", 0.1667, 0.3333, 0.1819], ["N", 0.3333, 0.6667, 0.1819], ["N", 0.3333, 0.1667, 0.1819], ["N", 0.5, 0.5, 0.1819], ["N", 0.6667, 0.8333, 0.1819], ["N", 0.5, 0.0, 0.1819], ["N", 0.6667, 0.3333, 0.1819], ["N", 0.8333, 0.6667, 0.1819], ["N", 0.8333, 0.1667, 0.1819], ["Ga", 0.0, 0.5, 0.2241], ["Ga", 0.1667, 0.8333, 0.2241], ["Ga", 0.0, 0.0, 0.2241], ["Ga", 0.1667, 0.3333, 0.2241], ["Ga", 0.3333, 0.6667, 0.2241], ["Ga", 0.3333, 0.1667, 0.2241], ["Ga", 0.5, 0.5, 0.2241], ["Ga", 0.6667, 0.8333, 0.2241], ["Ga", 0.5, 0.0, 0.2241], ["Ga", 0.6667, 0.3333, 0.2241], ["Ga", 0.8333, 0.6667, 0.2241], ["Ga", 0.8333, 0.1667, 0.2241], ["N", 0.1667, 0.6667, 0.2379], ["N", 0.3333, 1.0, 0.2379], ["N", 0.1667, 0.1667, 0.2379], ["N", 0.3333, 0.5, 0.2379], ["N", 0.5, 0.8333, 0.2379], ["N", 0.5, 0.3333, 0.2379], ["N", 0.6667, 0.6667, 0.2379], ["N", 0.8333, 1.0, 0.2379], ["N", 0.6667, 0.1667, 0.2379], ["N", 0.8333, 0.5, 0.2379], ["N", 0.0, 0.8333, 0.2379], ["N", 1.0, 0.3333, 0.2379], ["H", 0.3333, 1.0, 0.2599], ["H", 0.1667, 0.1667, 0.2599], ["H", 0.3333, 0.5, 0.2599], ["H", 0.5, 0.8333, 0.2599], ["H", 0.6667, 0.6667, 0.2599], ["H", 0.6667, 0.1667, 0.2599], ["H", 0.8333, 0.5, 0.2599], ["H", 0.0, 0.8333, 0.2599], ["H", 1.0, 0.3333, 0.2599], ["O", 0.184, 0.8167, 0.792], ["Mg", 0.5234, 0.515, 0.7725], ["O", 0.184, 0.351, 0.9592], ["Be", 0.3205, 0.589, 0.8111], ["O", 0.8299, 0.3196, 0.8075], ["O", 0.9763, 0.0882, 0.8519], ["Be", 0.1009, 0.1972, 0.6625], ["Mg", 0.6538, 0.6513, 0.945], ["Be", 0.4435, 0.365, 0.6577], ["Be", 0.7967, 0.0075, 0.7653], ["Be", 0.0795, 0.5829, 0.707], ["O", 0.7585, 0.0398, 0.7941], ["O", 0.1396, 0.6437, 0.8626], ["O", 0.4855, 0.384, 0.6894], ["O", 0.4335, 0.7525, 0.8027], ["Be", 0.9847, 0.6201, 0.7447], ["O", 0.6321, 0.0618, 0.9162], ["O", 0.1573, 0.6782, 0.6803], ["O", 0.2435, 0.2439, 0.8471], ["Be", 0.8331, 0.3263, 0.6488], ["O", 0.9403, 0.0244, 0.7548], ["O", 0.3019, 0.8257, 0.9138], ["O", 0.8102, 0.962, 0.6936], ["O", 0.3542, 0.4765, 0.7968], ["Be", 0.5656, 0.5443, 0.695], ["O", 0.8309, 0.6583, 0.9586], ["Be", 0.959, 0.7714, 0.8348], ["O", 0.0518, 0.0491, 0.6479], ["Mg", 0.785, 0.3275, 0.7228], ["Mg", 0.7867, 0.4677, 0.7943], ["O", 0.1459, 0.5236, 0.9076], ["O", 0.38, 0.0864, 0.8924], ["Be", 0.8096, 0.0719, 0.7155], ["O", 0.5175, 0.0009, 0.6463], ["O", 0.4004, 0.8241, 0.6996], ["O", 0.6884, 0.3185, 0.6462], ["Mg", 0.9512, 0.9331, 0.8802], ["O", 0.0034, 0.5009, 0.959], ["Mg", 0.4193, 0.4312, 0.8333], ["O", 0.8302, 0.1824, 0.6453], ["Mg", 0.162, 0.5081, 0.6617], ["Mg", 0.0078, 0.841, 0.9476], ["Mg", 0.3475, 0.6201, 0.7172], ["Mg", 0.3345, 0.8107, 0.7724], ["O", 0.4141, 0.8603, 0.8541], ["Be", 0.0553, 0.6506, 0.7965], ["O", 0.7129, 0.6491, 0.7071], ["Be", 0.1056, 0.2398, 0.8535], ["Mg", 0.1083, 0.0458, 0.8283], ["O", 0.4814, 0.4939, 0.9602], ["O", 0.0366, 0.8491, 0.9059], ["Be", 0.2855, 0.0496, 0.7197], ["O", 0.6501, 0.5921, 0.9048], ["Mg", 0.3572, 0.2384, 0.8798], ["Be", 0.9395, 0.712, 0.891], ["Mg", 0.7244, 0.5333, 0.8717], ["O", 0.4585, 0.0228, 0.7644], ["Mg", 0.8329, 0.4894, 0.9421], ["O", 0.1516, 0.7323, 0.7307], ["O", 0.447, 0.7551, 0.7484], ["Mg", 0.6435, 0.7774, 0.727], ["Mg", 0.3293, 0.3081, 0.716], ["Be", 0.2663, 0.405, 0.7696], ["O", 0.8972, 0.2324, 0.7151], ["O", 0.339, 0.6765, 0.9608], ["O", 0.6564, 0.823, 0.9599], ["O", 0.3722, 0.2023, 0.6462], ["O", 0.9752, 0.4731, 0.6443], ["O", 0.5955, 0.1636, 0.7102], ["Be", 0.0651, 0.8206, 0.7259], ["Mg", 0.2862, 0.0414, 0.7715], ["O", 0.8025, 0.9261, 0.9031], ["O", 0.6456, 0.8037, 0.6457], ["Be", 0.4741, 0.7695, 0.8374], ["O", 0.4729, 0.6986, 0.9086], ["O", 0.1578, 0.3351, 0.6459], ["Be", 0.056, 0.5748, 0.8898], ["O", 0.5258, 0.4116, 0.866], ["Mg", 0.7963, 0.0962, 0.8946], ["Mg", 0.3444, 0.5351, 0.9352], ["Mg", 0.8728, 0.2702, 0.8433], ["O", 0.3658, 0.4538, 0.743], ["O", 0.6261, 0.5051, 0.8061], ["Be", 0.0704, 0.1467, 0.7717], ["Be", 0.5045, 0.4723, 0.8957], ["Mg", 0.0141, 0.3983, 0.7869], ["Mg", 0.6732, 0.156, 0.7853], ["O", 0.3291, 0.1435, 0.9602], ["O", 0.6702, 0.3021, 0.7589], ["Be", 0.6596, 0.1396, 0.9474], ["O", 0.9276, 0.7275, 0.7466], ["O", 0.8497, 0.6907, 0.6438], ["Mg", 0.4994, 0.8455, 0.9384], ["Mg", 0.6937, 0.9938, 0.6607], ["Be", 0.4902, 0.6502, 0.6564], ["Mg", 0.345, 0.8255, 0.659], ["Mg", 0.2178, 0.9037, 0.8869], ["Mg", 0.7112, 0.7119, 0.812], ["O", 0.1592, 0.5586, 0.8103], ["Be", 0.1723, 0.535, 0.8445], ["O", 0.9781, 0.5386, 0.7709], ["O", 0.5121, 0.0096, 0.9623], ["O", 0.1237, 0.2101, 0.698], ["Mg", 0.2273, 0.8011, 0.8336], ["O", 0.8607, 0.7283, 0.8646], ["O", 0.4939, 0.6344, 0.6911], ["Mg", 0.643, 0.7569, 0.8862], ["O", 0.1821, 0.8462, 0.6409], ["O", 0.1256, 0.8979, 0.8485], ["Mg", 0.5264, 0.0339, 0.8792], ["O", 0.1686, 0.8333, 0.9615], ["O", 0.719, 0.103, 0.8576], ["O", 0.1464, 0.9736, 0.7366], ["O", 0.0763, 0.369, 0.8568], ["O", 0.2942, 0.9806, 0.6925], ["Mg", 0.9877, 0.8853, 0.7751], ["Mg", 0.5267, 0.1686, 0.67], ["O", 0.9698, 0.2521, 0.9069], ["O", 0.1076, 0.3012, 0.7698], ["O", 0.3582, 0.3792, 0.9082], ["Be", 0.0552, 0.3079, 0.7094], ["O", 0.8183, 0.1535, 0.9602], ["Mg", 0.5189, 0.9637, 0.7279], ["Mg", 0.7771, 0.9839, 0.833], ["O", 0.3501, 0.6572, 0.6437], ["Mg", 0.1794, 0.6763, 0.9433], ["Mg", 0.0064, 0.689, 0.6616], ["O", 0.345, 0.5902, 0.8462], ["Mg", 0.0006, 0.0055, 0.7134], ["Mg", 0.8027, 0.7937, 0.6712], ["O", 0.1404, 0.4723, 0.7062], ["Mg", 0.8237, 0.9856, 0.9447], ["Be", 0.2529, 0.8074, 0.7033], ["O", 0.9843, 0.9901, 0.9609], ["Be", 0.0766, 0.378, 0.892], ["O", 0.9085, 0.8615, 0.8142], ["O", 0.6404, 0.7238, 0.7713], ["O", 0.9103, 0.5605, 0.8986], ["O", 0.3844, 0.1842, 0.7366], ["Mg", 0.2033, 0.0112, 0.6596], ["Be", 0.8577, 0.668, 0.7151], ["Be", 0.5363, 0.198, 0.74], ["O", 0.9793, 0.8095, 0.6959], ["O", 0.6997, 0.9849, 0.7387], ["O", 0.1526, 0.0877, 0.7881], ["O", 0.9406, 0.6385, 0.8178], ["Be", 0.5199, 0.7528, 0.7762], ["O", 0.6293, 0.7875, 0.8429], ["O", 0.9133, 0.5363, 0.7136], ["Mg", 0.0009, 0.3229, 0.9462], ["Mg", 0.3515, 0.0013, 0.9398], ["Mg", 0.3281, 0.3015, 0.9467], ["O", 0.4875, 0.5062, 0.6424], ["O", 0.6871, 0.3042, 0.9568], ["Mg", 0.3285, 0.7033, 0.8849]]}, "structure_after_r2scan": {"lattice_angstrom": [[9.567, 5.524, 0.0], [-9.567, 5.524, 0.0], [0.0, 0.0, 46.362]], "sites_fractional": [["Ga", 0.9988, 0.5001, 0.604], ["Ga", 0.1705, 0.8393, 0.6022], ["Ga", 0.0092, 0.0085, 0.6077], ["Ga", 0.1688, 0.3362, 0.606], ["Ga", 0.3375, 0.6664, 0.6037], ["Ga", 0.3438, 0.177, 0.6052], ["Ga", 0.5024, 0.5048, 0.6037], ["Ga", 0.6653, 0.8289, 0.6058], ["Ga", 0.5076, 0.0065, 0.6057], ["Ga", 0.6717, 0.3375, 0.6061], ["Ga", 0.8355, 0.6726, 0.6053], ["Ga", 0.8372, 0.1705, 0.6051], ["N", 0.1687, 0.6675, 0.5914], ["N", 0.3419, 0.009, 0.5913], ["N", 0.1739, 0.1723, 0.592], ["N", 0.3331, 0.4995, 0.5904], ["N", 0.503, 0.8369, 0.5914], ["N", 0.508, 0.3399, 0.5914], ["N", 0.6688, 0.6691, 0.5905], ["N", 0.8365, 0.0005, 0.5938], ["N", 0.671, 0.1707, 0.5909], ["N", 0.835, 0.5048, 0.5912], ["N", 0.0033, 0.8417, 0.5911], ["N", 0.003, 0.3349, 0.5909], ["Ga", 0.1667, 0.6661, 0.549], ["Ga", 0.3355, 0.0021, 0.5492], ["Ga", 0.1674, 0.1673, 0.5497], ["Ga", 0.3326, 0.4992, 0.5488], ["Ga", 0.5008, 0.8343, 0.5493], ["Ga", 0.5015, 0.3341, 0.5492], ["Ga", 0.6672, 0.6672, 0.5489], ["Ga", 0.8341, 0.9999, 0.5502], ["Ga", 0.667, 0.1672, 0.5492], ["Ga", 0.8329, 0.5005, 0.5493], ["Ga", 0.9996, 0.8348, 0.5493], ["Ga", 0.0006, 0.3334, 0.5491], ["N", 0.0, 0.5, 0.5354], ["N", 0.1667, 0.8333, 0.5354], ["N", 0.0, 0.0, 0.5354], ["N", 0.1667, 0.3333, 0.5354], ["N", 0.3333, 0.6667, 0.5354], ["N", 0.3333, 0.1667, 0.5354], ["N", 0.5, 0.5, 0.5354], ["N", 0.6667, 0.8333, 0.5354], ["N", 0.5, 0.0, 0.5354], ["N", 0.6667, 0.3333, 0.5354], ["N", 0.8333, 0.6667, 0.5354], ["N", 0.8333, 0.1667, 0.5354], ["Ga", 0.0, 0.5, 0.4931], ["Ga", 0.1667, 0.8333, 0.4931], ["Ga", 0.0, 0.0, 0.4931], ["Ga", 0.1667, 0.3333, 0.4931], ["Ga", 0.3333, 0.6667, 0.4931], ["Ga", 0.3333, 0.1667, 0.4931], ["Ga", 0.5, 0.5, 0.4931], ["Ga", 0.6667, 0.8333, 0.4931], ["Ga", 0.5, 0.0, 0.4931], ["Ga", 0.6667, 0.3333, 0.4931], ["Ga", 0.8333, 0.6667, 0.4931], ["Ga", 0.8333, 0.1667, 0.4931], ["N", 0.1667, 0.6667, 0.4793], ["N", 0.3333, 1.0, 0.4793], ["N", 0.1667, 0.1667, 0.4793], ["N", 0.3333, 0.5, 0.4793], ["N", 0.5, 0.8333, 0.4793], ["N", 0.5, 0.3333, 0.4793], ["N", 0.6667, 0.6667, 0.4793], ["N", 0.8333, 1.0, 0.4793], ["N", 0.6667, 0.1667, 0.4793], ["N", 0.8333, 0.5, 0.4793], ["N", 0.0, 0.8333, 0.4793], ["N", 1.0, 0.3333, 0.4793], ["Ga", 0.1667, 0.6667, 0.4371], ["Ga", 0.3333, 1.0, 0.4371], ["Ga", 0.1667, 0.1667, 0.4371], ["Ga", 0.3333, 0.5, 0.4371], ["Ga", 0.5, 0.8333, 0.4371], ["Ga", 0.5, 0.3333, 0.4371], ["Ga", 0.6667, 0.6667, 0.4371], ["Ga", 0.8333, 1.0, 0.4371], ["Ga", 0.6667, 0.1667, 0.4371], ["Ga", 0.8333, 0.5, 0.4371], ["Ga", 0.0, 0.8333, 0.4371], ["Ga", 1.0, 0.3333, 0.4371], ["N", 0.0, 0.5, 0.4233], ["N", 0.1667, 0.8333, 0.4233], ["N", 0.0, 0.0, 0.4233], ["N", 0.1667, 0.3333, 0.4233], ["N", 0.3333, 0.6667, 0.4233], ["N", 0.3333, 0.1667, 0.4233], ["N", 0.5, 0.5, 0.4233], ["N", 0.6667, 0.8333, 0.4233], ["N", 0.5, 0.0, 0.4233], ["N", 0.6667, 0.3333, 0.4233], ["N", 0.8333, 0.6667, 0.4233], ["N", 0.8333, 0.1667, 0.4233], ["Ga", 0.0, 0.5, 0.3811], ["Ga", 0.1667, 0.8333, 0.3811], ["Ga", 0.0, 0.0, 0.3811], ["Ga", 0.1667, 0.3333, 0.3811], ["Ga", 0.3333, 0.6667, 0.3811], ["Ga", 0.3333, 0.1667, 0.3811], ["Ga", 0.5, 0.5, 0.3811], ["Ga", 0.6667, 0.8333, 0.3811], ["Ga", 0.5, 0.0, 0.3811], ["Ga", 0.6667, 0.3333, 0.3811], ["Ga", 0.8333, 0.6667, 0.3811], ["Ga", 0.8333, 0.1667, 0.3811], ["N", 0.1667, 0.6667, 0.3673], ["N", 0.3333, 1.0, 0.3673], ["N", 0.1667, 0.1667, 0.3673], ["N", 0.3333, 0.5, 0.3673], ["N", 0.5, 0.8333, 0.3673], ["N", 0.5, 0.3333, 0.3673], ["N", 0.6667, 0.6667, 0.3673], ["N", 0.8333, 1.0, 0.3673], ["N", 0.6667, 0.1667, 0.3673], ["N", 0.8333, 0.5, 0.3673], ["N", 0.0, 0.8333, 0.3673], ["N", 1.0, 0.3333, 0.3673], ["H", 0.3333, 1.0, 0.3453], ["H", 0.1667, 0.1667, 0.3453], ["H", 0.3333, 0.5, 0.3453], ["H", 0.5, 0.8333, 0.3453], ["H", 0.6667, 0.6667, 0.3453], ["H", 0.6667, 0.1667, 0.3453], ["H", 0.8333, 0.5, 0.3453], ["H", 0.0, 0.8333, 0.3453], ["H", 1.0, 0.3333, 0.3453], ["Ga", 0.9967, 0.4974, 0.9999], ["Ga", 0.164, 0.8307, 0.0013], ["Ga", 0.9971, 0.9995, 1.0], ["Ga", 0.1679, 0.3338, 0.9996], ["Ga", 0.3316, 0.6645, 0.0003], ["Ga", 0.3299, 0.1576, 0.0001], ["Ga", 0.4948, 0.496, 0.0005], ["Ga", 0.6617, 0.8294, 0.0], ["Ga", 0.4966, 0.9963, 0.0021], ["Ga", 0.6622, 0.3232, 0.9971], ["Ga", 0.8289, 0.6606, 0.0004], ["Ga", 0.8257, 0.1603, 0.0006], ["N", 0.1631, 0.6625, 0.014], ["N", 0.3297, 0.9947, 0.0152], ["N", 0.1653, 0.1655, 0.0135], ["N", 0.3308, 0.4986, 0.0146], ["N", 0.4975, 0.8296, 0.0146], ["N", 0.499, 0.3291, 0.0127], ["N", 0.6636, 0.6632, 0.0135], ["N", 0.8287, 0.996, 0.0141], ["N", 0.6635, 0.1638, 0.0148], ["N", 0.8276, 0.4931, 0.013], ["N", 0.9952, 0.8297, 0.0138], ["N", 0.997, 0.3292, 0.0128], ["Ga", 0.1664, 0.6661, 0.0559], ["Ga", 0.3329, 0.9997, 0.0566], ["Ga", 0.1666, 0.1668, 0.0556], ["Ga", 0.333, 0.4999, 0.0562], ["Ga", 0.4999, 0.8328, 0.0562], ["Ga", 0.5006, 0.3327, 0.0551], ["Ga", 0.6663, 0.6664, 0.0558], ["Ga", 0.8327, 0.9995, 0.0559], ["Ga", 0.6666, 0.1672, 0.0562], ["Ga", 0.8321, 0.4985, 0.0554], ["Ga", 0.9992, 0.833, 0.0559], ["Ga", 0.9999, 0.3328, 0.0554], ["N", 0.0, 0.5, 0.0698], ["N", 0.1667, 0.8333, 0.0698], ["N", 0.0, 0.0, 0.0698], ["N", 0.1667, 0.3333, 0.0698], ["N", 0.3333, 0.6667, 0.0698], ["N", 0.3333, 0.1667, 0.0698], ["N", 0.5, 0.5, 0.0698], ["N", 0.6667, 0.8333, 0.0698], ["N", 0.5, 0.0, 0.0698], ["N", 0.6667, 0.3333, 0.0698], ["N", 0.8333, 0.6667, 0.0698], ["N", 0.8333, 0.1667, 0.0698], ["Ga", 0.0, 0.5, 0.112], ["Ga", 0.1667, 0.8333, 0.112], ["Ga", 0.0, 0.0, 0.112], ["Ga", 0.1667, 0.3333, 0.112], ["Ga", 0.3333, 0.6667, 0.112], ["Ga", 0.3333, 0.1667, 0.112], ["Ga", 0.5, 0.5, 0.112], ["Ga", 0.6667, 0.8333, 0.112], ["Ga", 0.5, 0.0, 0.112], ["Ga", 0.6667, 0.3333, 0.112], ["Ga", 0.8333, 0.6667, 0.112], ["Ga", 0.8333, 0.1667, 0.112], ["N", 0.1667, 0.6667, 0.1258], ["N", 0.3333, 1.0, 0.1258], ["N", 0.1667, 0.1667, 0.1258], ["N", 0.3333, 0.5, 0.1258], ["N", 0.5, 0.8333, 0.1258], ["N", 0.5, 0.3333, 0.1258], ["N", 0.6667, 0.6667, 0.1258], ["N", 0.8333, 1.0, 0.1258], ["N", 0.6667, 0.1667, 0.1258], ["N", 0.8333, 0.5, 0.1258], ["N", 0.0, 0.8333, 0.1258], ["N", 1.0, 0.3333, 0.1258], ["Ga", 0.1667, 0.6667, 0.1681], ["Ga", 0.3333, 1.0, 0.1681], ["Ga", 0.1667, 0.1667, 0.1681], ["Ga", 0.3333, 0.5, 0.1681], ["Ga", 0.5, 0.8333, 0.1681], ["Ga", 0.5, 0.3333, 0.1681], ["Ga", 0.6667, 0.6667, 0.1681], ["Ga", 0.8333, 1.0, 0.1681], ["Ga", 0.6667, 0.1667, 0.1681], ["Ga", 0.8333, 0.5, 0.1681], ["Ga", 0.0, 0.8333, 0.1681], ["Ga", 1.0, 0.3333, 0.1681], ["N", 0.0, 0.5, 0.1819], ["N", 0.1667, 0.8333, 0.1819], ["N", 0.0, 0.0, 0.1819], ["N", 0.1667, 0.3333, 0.1819], ["N", 0.3333, 0.6667, 0.1819], ["N", 0.3333, 0.1667, 0.1819], ["N", 0.5, 0.5, 0.1819], ["N", 0.6667, 0.8333, 0.1819], ["N", 0.5, 0.0, 0.1819], ["N", 0.6667, 0.3333, 0.1819], ["N", 0.8333, 0.6667, 0.1819], ["N", 0.8333, 0.1667, 0.1819], ["Ga", 0.0, 0.5, 0.2241], ["Ga", 0.1667, 0.8333, 0.2241], ["Ga", 0.0, 0.0, 0.2241], ["Ga", 0.1667, 0.3333, 0.2241], ["Ga", 0.3333, 0.6667, 0.2241], ["Ga", 0.3333, 0.1667, 0.2241], ["Ga", 0.5, 0.5, 0.2241], ["Ga", 0.6667, 0.8333, 0.2241], ["Ga", 0.5, 0.0, 0.2241], ["Ga", 0.6667, 0.3333, 0.2241], ["Ga", 0.8333, 0.6667, 0.2241], ["Ga", 0.8333, 0.1667, 0.2241], ["N", 0.1667, 0.6667, 0.2379], ["N", 0.3333, 1.0, 0.2379], ["N", 0.1667, 0.1667, 0.2379], ["N", 0.3333, 0.5, 0.2379], ["N", 0.5, 0.8333, 0.2379], ["N", 0.5, 0.3333, 0.2379], ["N", 0.6667, 0.6667, 0.2379], ["N", 0.8333, 1.0, 0.2379], ["N", 0.6667, 0.1667, 0.2379], ["N", 0.8333, 0.5, 0.2379], ["N", 0.0, 0.8333, 0.2379], ["N", 1.0, 0.3333, 0.2379], ["H", 0.3333, 1.0, 0.2599], ["H", 0.1667, 0.1667, 0.2599], ["H", 0.3333, 0.5, 0.2599], ["H", 0.5, 0.8333, 0.2599], ["H", 0.6667, 0.6667, 0.2599], ["H", 0.6667, 0.1667, 0.2599], ["H", 0.8333, 0.5, 0.2599], ["H", 0.0, 0.8333, 0.2599], ["H", 1.0, 0.3333, 0.2599], ["O", 0.1726, 0.8206, 0.793], ["Mg", 0.5145, 0.5168, 0.7773], ["O", 0.1815, 0.3505, 0.9593], ["Be", 0.305, 0.5936, 0.8121], ["O", 0.8116, 0.3206, 0.8068], ["O", 0.9391, 0.0784, 0.8514], ["Be", 0.0969, 0.1988, 0.6628], ["Mg", 0.6508, 0.6493, 0.9445], ["Be", 0.4401, 0.3666, 0.6584], ["Be", 0.7862, 0.0075, 0.7651], ["Be", 0.0741, 0.5831, 0.7067], ["O", 0.7384, 0.0385, 0.7931], ["O", 0.1279, 0.654, 0.8634], ["O", 0.4776, 0.3868, 0.6903], ["O", 0.418, 0.7524, 0.8031], ["Be", 0.9829, 0.6224, 0.7446], ["O", 0.6197, 0.0646, 0.9164], ["O", 0.154, 0.6798, 0.6805], ["O", 0.2021, 0.2377, 0.8522], ["Be", 0.8325, 0.3281, 0.6486], ["O", 0.9326, 0.0249, 0.7559], ["O", 0.2866, 0.8256, 0.9138], ["O", 0.8122, 0.9693, 0.6929], ["O", 0.3405, 0.4759, 0.8003], ["Be", 0.5596, 0.5466, 0.6956], ["O", 0.8219, 0.6499, 0.9594], ["Be", 0.946, 0.7666, 0.8343], ["O", 0.0513, 0.052, 0.6481], ["Mg", 0.7822, 0.3322, 0.7225], ["Mg", 0.7895, 0.4805, 0.7918], ["O", 0.1349, 0.5258, 0.9074], ["O", 0.3525, 0.0811, 0.8938], ["Be", 0.8041, 0.0726, 0.7151], ["O", 0.5156, 0.0027, 0.6463], ["O", 0.3963, 0.8302, 0.6996], ["O", 0.6884, 0.3212, 0.6459], ["Mg", 0.9273, 0.9188, 0.8783], ["O", 0.9974, 0.4966, 0.9594], ["Mg", 0.3495, 0.4278, 0.8411], ["O", 0.8289, 0.1842, 0.6452], ["Mg", 0.1588, 0.5088, 0.6618], ["Mg", 0.9933, 0.8303, 0.9474], ["Mg", 0.3387, 0.6287, 0.7167], ["Mg", 0.3209, 0.8142, 0.7725], ["O", 0.4045, 0.8689, 0.8538], ["Be", 0.0537, 0.6471, 0.7979], ["O", 0.7073, 0.6514, 0.7073], ["Be", 0.06, 0.2289, 0.8563], ["Mg", 0.0818, 0.0451, 0.8287], ["O", 0.4795, 0.4966, 0.9608], ["O", 0.9926, 0.8235, 0.9057], ["Be", 0.276, 0.0508, 0.7205], ["O", 0.6507, 0.5973, 0.9036], ["Mg", 0.3344, 0.236, 0.8811], ["Be", 0.8774, 0.6791, 0.8918], ["Mg", 0.6826, 0.5324, 0.8496], ["O", 0.4514, 0.0246, 0.7656], ["Mg", 0.8254, 0.4829, 0.9414], ["O", 0.1481, 0.7361, 0.731], ["O", 0.4323, 0.7564, 0.7487], ["Mg", 0.63, 0.7725, 0.7279], ["Mg", 0.3236, 0.314, 0.7174], ["Be", 0.2574, 0.4037, 0.7722], ["O", 0.8907, 0.2336, 0.7156], ["O", 0.3329, 0.676, 0.9608], ["O", 0.6523, 0.821, 0.9597], ["O", 0.3726, 0.205, 0.6466], ["O", 0.9736, 0.4743, 0.6443], ["O", 0.5904, 0.169, 0.7096], ["Be", 0.0606, 0.8225, 0.7261], ["Mg", 0.2873, 0.0549, 0.7724], ["O", 0.7873, 0.9278, 0.9023], ["O", 0.6422, 0.8045, 0.6462], ["Be", 0.4648, 0.784, 0.837], ["O", 0.462, 0.7015, 0.9082], ["O", 0.1564, 0.337, 0.6461], ["Be", 0.0432, 0.5808, 0.8905], ["O", 0.4963, 0.413, 0.8633], ["Mg", 0.7842, 0.1007, 0.8944], ["Mg", 0.3423, 0.5364, 0.9351], ["Mg", 0.8454, 0.3038, 0.8459], ["O", 0.361, 0.4512, 0.7465], ["O", 0.6485, 0.533, 0.8075], ["Be", 0.062, 0.1475, 0.7727], ["Be", 0.5079, 0.4738, 0.8949], ["Mg", 0.9999, 0.3934, 0.788], ["Mg", 0.6565, 0.159, 0.7841], ["O", 0.3255, 0.144, 0.9609], ["O", 0.6618, 0.3118, 0.7574], ["Be", 0.6507, 0.1383, 0.9479], ["O", 0.9222, 0.7265, 0.7468], ["O", 0.8495, 0.6959, 0.6439], ["Mg", 0.495, 0.8453, 0.9389], ["Mg", 0.6925, 0.996, 0.6607], ["Be", 0.4867, 0.6516, 0.6569], ["Mg", 0.3425, 0.8271, 0.6589], ["Mg", 0.1834, 0.8943, 0.8895], ["Mg", 0.7102, 0.7431, 0.8104], ["O", 0.1438, 0.5615, 0.8107], ["Be", 0.1506, 0.542, 0.8453], ["O", 0.9758, 0.5397, 0.7707], ["O", 0.5046, 0.0065, 0.9627], ["O", 0.1186, 0.2125, 0.6985], ["Mg", 0.2135, 0.8154, 0.8351], ["O", 0.8321, 0.7157, 0.8615], ["O", 0.4869, 0.6364, 0.692], ["Mg", 0.6304, 0.7567, 0.8859], ["O", 0.1816, 0.8505, 0.6412], ["O", 0.1038, 0.902, 0.8504], ["Mg", 0.5047, 0.0366, 0.8812], ["O", 0.1589, 0.8307, 0.9616], ["O", 0.7006, 0.1272, 0.859], ["O", 0.1392, 0.9743, 0.7381], ["O", 0.0468, 0.3724, 0.8571], ["O", 0.2822, 0.9788, 0.6937], ["Mg", 0.9963, 0.8868, 0.7751], ["Mg", 0.5273, 0.172, 0.6691], ["O", 0.9667, 0.2484, 0.9067], ["O", 0.0979, 0.3017, 0.7715], ["O", 0.3624, 0.3853, 0.9092], ["Be", 0.0491, 0.3089, 0.7098], ["O", 0.8131, 0.1504, 0.9601], ["Mg", 0.5123, 0.9683, 0.7284], ["Mg", 0.7471, 0.007, 0.8341], ["O", 0.3476, 0.6586, 0.644], ["Mg", 0.1711, 0.6735, 0.9434], ["Mg", 0.0047, 0.6938, 0.662], ["O", 0.3207, 0.5908, 0.8478], ["Mg", 0.9946, 0.0072, 0.7142], ["Mg", 0.7992, 0.7957, 0.6715], ["O", 0.135, 0.4732, 0.7065], ["Mg", 0.8193, 0.984, 0.9439], ["Be", 0.2481, 0.8125, 0.7032], ["O", 0.9761, 0.9835, 0.9609], ["Be", 0.0607, 0.3823, 0.8921], ["O", 0.9095, 0.861, 0.8126], ["O", 0.6238, 0.7244, 0.7717], ["O", 0.8966, 0.5497, 0.8998], ["O", 0.3776, 0.1866, 0.7365], ["Mg", 0.2026, 0.0158, 0.6598], ["Be", 0.8522, 0.6705, 0.7154], ["Be", 0.5333, 0.2134, 0.7375], ["O", 0.9743, 0.8114, 0.6965], ["O", 0.692, 0.9821, 0.7376], ["O", 0.1512, 0.097, 0.7893], ["O", 0.9371, 0.6331, 0.8191], ["Be", 0.5039, 0.7538, 0.7763], ["O", 0.6177, 0.8018, 0.8426], ["O", 0.9109, 0.5385, 0.7134], ["Mg", 0.9972, 0.3197, 0.9463], ["Mg", 0.3421, 0.9992, 0.9404], ["Mg", 0.3301, 0.305, 0.9473], ["O", 0.4864, 0.5085, 0.6431], ["O", 0.6808, 0.3002, 0.9574], ["Mg", 0.3162, 0.707, 0.885]]}, "definitions": "The barrier for holes is the channel's valence edge less the insulator's, and that for electrons is the insulator's conduction edge less the channel's. By our own rule, the glass's valence edge passes over one filled level for every 20 anions, which in oxides usually puts it 0.2 to 0.7 eV under the highest, and with nitrogen can put it further. Its conduction edge passes over up to as many empty levels that are spread over fewer than ten atoms.", "run_times": ["r²SCAN and HSE06 on the channel's crystal (4 atoms): 11 s on 16 vCPUs (Intel Xeon).", "melt, quench and vibrations of the glass with PET-MAD, 6 runs (140 atoms): 1,570 to 3,437 s each on 4 vCPUs (AMD EPYC, Intel Xeon).", "r²SCAN relaxation of the glass in the DFT code, 6 runs (140 atoms): 161 to 598 s each on 16 vCPUs (Intel Xeon).", "levels of the glass in the DFT code, once with HSE06 and twice with dielectric-dependent PBE0, 6 runs (140 atoms): 346 to 838 s each on 16 vCPUs (Intel Xeon).", "melt and quench of the insulator on the channel with PET-MAD, 10 runs (323 atoms): 619 to 3,010 s each on 16 vCPUs (AMD EPYC, Intel Xeon).", "r²SCAN relaxation of the stack in the DFT code, 10 runs (413 atoms): 394 to 1,127 s each on 16 vCPUs (Intel Xeon)."]}